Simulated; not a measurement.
{"formula": "TaC", "space_group": "Fm-3m", "property": "relaxed structure and ground state", "method": {"name": "BEEF-vdW", "program": "VASP 6.6.1", "in_general": "The crystal is relaxed with density functional theory in VASP, a plane-wave PAW code, using BEEF-vdW, a nonlocal van der Waals functional that was trained on molecules, solids and surfaces, with spin. DFT starts from a learned potential's guess (PET-MAD or PET-OMat) where that lies near the starting structure, and from the starting structure too where the guess goes far. A few collinear magnetic orders are tried wherever a moment survives, and the relaxation keeps the starting symmetry unless such an order lowers it. All this is at 0 K, for perfectly ordered crystals, without zero-point energy, spin–orbit coupling or a Hubbard U. VASP gives the energies, forces and stresses, and our own optimiser moves the atoms and the cell, with the stress corrected for the finite cutoff."}, "values": {"volume_Å3_per_atom": 11.2, "density_g_per_cm3": 14.3, "formation_energy_eV_per_atom": -0.573, "band_gap_eV": 0.0, "magnetic_order": "none"}, "structure": {"cell": {"a": 4.475}, "sites": [["Ta", "4a", 0, 0, 0], ["C", "4b", 0.5, 0.5, 0.5]], "relaxed_in": "BEEF-vdW", "starting_structure": "a measured one from the Crystallography Open Database", "before_relaxation": {"space_group": "Fm-3m", "cell": {"a": 4.454}, "sites": [["Ta", "4a", 0, 0, 0], ["C", "4b", 0.5, 0.5, 0.5]]}}, "measured": ["Measured at an unlisted temperature: a = 4.454 Å (Wyckoff, Crystal Structures, volume 1, 1963; COD 9008731). The relaxed volume is 1.4% larger."], "notes_on_the_results": {"notes": ["Relaxed TaC: space group Fm-3m, 2 atoms in the primitive cell, 11.20 Å³ per atom, 14.30 g/cm³", "Neighbours: Ta has 6 C at 2.24 Å and 12 Ta at 3.16 Å [TaC₆ octahedron]. C has 6 Ta at 2.24 Å.", "Formation energy: −0.573 eV per atom, from bcc Ta (space group Im-3m) and graphite (space group P6_3/mmc).", "Magnetism: no moments. No lower state came from starting with parallel spins.", "Band gap (BEEF-vdW): none, so it is a metal. The density of states at the Fermi level, averaged over about 0.1 eV, is 0.32 per eV per atom."]}, "run_times": {"this_calculation": ["VASP, BEEF-vdW single point, 3 runs (2 atoms, light settings): from 12 s (12×12×12 k-mesh) to 16 s (12×12×12 k-mesh, spin-polarised) on 16 vCPUs, summing to 43 s.", "The learned potential PET-OMat, finite-difference Hessian to precondition DFT's relaxation, 2 runs (2 atoms): 8 to 10 s each on 4 vCPUs (AMD EPYC).", "VASP, BEEF-vdW relaxation, 2 runs (2 atoms, 3 steps): 36 s (2,000 k-points) and 43 s (17×17×17 k-mesh) on 16 vCPUs (AMD EPYC).", "VASP, BEEF-vdW single point with band energies (2 atoms, 2,000 k-points, bands at 177 k-points): 26 s on 16 vCPUs (AMD EPYC).", "Together these used 41 vCPU-minutes."]}}